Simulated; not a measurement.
{"formula": "YRh2B", "space_group": "P6_222", "property": "relaxed structure and formation energy", "method": {"name": "r²SCAN", "program": "dft", "known_error": "On alloys and other crystals with few anions or none in our tests, it missed measured formation enthalpies by 0.05 eV per atom and volumes by 1.5% on average. Its competing phases and elements may have used any of our builds. Put on one zero, their energies agreed within 0.13 meV per atom in nine of ten, but about one magnetic run in fifty ended in another state."}, "notes": ["A learned potential took the relaxation's first steps, and DFT finished it. No distortion of lower symmetry was looked for, except any that an order of spins or orbitals brings, so the crystal may be unstable against one.", "The hull is built from a list of measured and predicted phases of these elements, in the same method. Most of those were relaxed by a learned potential and then loosely by DFT, which in a few left the potential's cell as it was.", "In our tests the cohesive energies of 22 transition metals missed by 0.4 eV per atom on average, and a compound carries its elements' errors in proportion.", "The states at the Fermi level are averaged over about 0.1 eV.", "The formation energy is relative to hcp Y (ferromagnetic in r²SCAN, unlike the real metal; the moments lower that metal by about 40 meV per Y atom), fcc Rh and α-rhombohedral B."], "values": {"formation_energy_eV_per_atom": -0.777, "energy_above_hull_meV_per_atom": 44, "cohesive_energy_eV_per_atom": 6.07, "band_gap_eV": 0.0, "states_at_fermi_level_per_eV_per_atom": 0.5, "unenhanced_sommerfeld_coefficient_mJ_per_K2_per_mol_of_atoms": 1.18, "density_g_per_cm3": 8.23, "volume_Å3_per_atom": 15.41, "magnetic_order": "none", "dimensions_of_bonding": 3, "is_polar": false, "nearest_neighbours_Å": {"Rh–B": 2.07, "Y–B": 2.94}, "neighbours": {"Y": "4 B at 2.94 Å, 10 Rh (4 at 2.98, 4 at 3.00 and 2 at 3.27 Å) and 4 Y at 3.66 Å", "Rh": "2 B at 2.07 Å (125° apart), 3 Rh (1 at 2.69 and 2 at 2.85 Å) and 5 Y (2 at 2.98, 2 at 3.00 and 1 at 3.27 Å)", "B": "4 Rh at 2.07 Å and 4 Y at 2.94 Å"}, "lowest_mixture_of_other_formulas": [{"formula": "YRh3B", "space_group": "Pm-3m", "share_of_atoms": 0.625, "formation_energy_eV_per_atom": -0.828, "structure_is_from": "the Materials Project"}, {"formula": "YRhB2", "space_group": "Pnma", "share_of_atoms": 0.25, "formation_energy_eV_per_atom": -0.776, "structure_is_from": "our own calculations"}, {"formula": "YRh", "space_group": "Pm-3m", "share_of_atoms": 0.125, "formation_energy_eV_per_atom": -0.874, "structure_is_from": "the Materials Project"}], "energy_above_that_mixture_meV_per_atom": 44}, "structure": {"cell": {"a": 5.325, "c": 7.531}, "sites": [["Y", "3c", 0.5, 0, 0], ["Rh", "6i", 0.1457, 0.2914, 0], ["B", "3d", 0.5, 0, 0.5]], "relaxed_in": "r²SCAN", "before_relaxation": {"source": "a calculated one from the Alexandria database", "space_group": "P6_222", "cell": {"a": 5.371, "c": 7.552}, "sites": [["Y", "3c", 0.5, 0, 0], ["Rh", "6i", 0.1458, 0.2916, 0], ["B", "3d", 0.5, 0, 0.5]]}}, "notes_on_the_results": {"notes": ["Another structure of this formula, one built by analogy with a form of CeRh₂Si, in space group Cmcm, lies 44 meV per atom below the crystal. That structure has a formation energy of −0.821 eV per atom and 15.2 Å³ per atom, and is listed with 8 atoms in its primitive cell. On its own mesh of k-points, that structure's gap is zero in r²SCAN.", "No lower state came from starting with parallel spins."]}, "run_times": {"relaxation_and_ground_state": ["The learned potential PET-MAD, first guess at the structure, which DFT may not use (12 atoms): 13 s on 4 vCPUs (AMD EPYC).", "r²SCAN single point, 5 runs (12 atoms): from 13 s (245 k-points, light settings) to 34 s (700 k-points) on 4 vCPUs (Intel Xeon), summing to 1.9 min.", "r²SCAN relaxation (12 atoms, 245 k-points, 5 steps): 17 s on 16 vCPUs (Intel Xeon).", "r²SCAN single point with band energies (12 atoms, 384 k-points, bands at 122 k-points): 8 s on 16 vCPUs (AMD EPYC).", "Together these used 15 vCPU-minutes."]}}